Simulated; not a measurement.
{"formula": "K4CdAs2", "space_group": "R-3m", "property": "infrared spectrum", "method": {"name": "r²SCAN+rVV10, from the harmonic vibrations at Γ and the Born charges, with the response to a field in r²SCAN", "program": "dft", "known_error": "In our tests of r²SCAN on 200 measured infrared and Raman lines of 41 crystals, half of the frequencies were within 1.6% and nine in ten within 7%, soft ones worst, but no intensity was compared with a measurement."}, "notes": ["By symmetry, the optical modes are 3A1g + 3Eg, seen in Raman spectra alone; and 3A2u + 3Eu, seen in infrared spectra alone.", "Only a few kinds of bond are examined in naming a mode's motion, so it may also stretch others.", "The lines are at their harmonic, transverse frequencies. Stability away from Γ wasn't calculated. Intensities are areas, averaged over directions and for a mole of the formula as it's written. A relative one has the largest as 100, and is null where symmetry forbids the line. Brackets give the direction of the field that is absorbed. Only the main shares of the kinetic energy are given."], "caution": "Some of these results are doubtful; see the notes after them.", "structure": {"cell": {"a": 5.74, "c": 27.667}, "sites": [["K", "6c", 0, 0, 0.208], ["K", "6c", 0, 0, 0.391], ["Cd", "3a", 0, 0, 0], ["As", "6c", 0, 0, 0.0895]], "relaxed_in": "r²SCAN+rVV10", "starting_structure": "a measured one from the Crystallography Open Database"}, "values": {"infrared_active_lines": 6, "strongest_line_cm-1": 261, "its_intensity_km_per_mol": 234, "total_intensity_km_per_mol": 717, "highest_polar_longitudinal_frequency_cm-1": 276, "lines": [{"frequency_cm-1": 38, "symmetry": "Eg", "relative_intensity": null, "raman_active": true, "kinetic_energy": "As 65%, K 35%", "motion": "turns CdAs₂ groups"}, {"frequency_cm-1": 67, "symmetry": "A2u (∥ c)", "relative_intensity": 23, "raman_active": false, "kinetic_energy": "K 78%"}, {"frequency_cm-1": 73, "symmetry": "A1g", "relative_intensity": null, "raman_active": true, "kinetic_energy": "K 99%"}, {"frequency_cm-1": 75, "symmetry": "Eu (⊥ c)", "relative_intensity": 3, "raman_active": false, "kinetic_energy": "Cd 69%, K 19%", "motion": "bends CdAs₂ groups"}, {"frequency_cm-1": 110, "symmetry": "Eu (⊥ c)", "relative_intensity": 40, "raman_active": false, "kinetic_energy": "K 71%, As 26%"}, {"frequency_cm-1": 112, "symmetry": "A1g", "relative_intensity": null, "raman_active": true, "kinetic_energy": "K 100%"}, {"frequency_cm-1": 116, "symmetry": "Eg", "relative_intensity": null, "raman_active": true, "kinetic_energy": "K 83%, As 17%"}, {"frequency_cm-1": 117, "symmetry": "A2u (∥ c)", "relative_intensity": 44, "raman_active": false, "kinetic_energy": "K 84%"}, {"frequency_cm-1": 124, "symmetry": "Eu (⊥ c)", "relative_intensity": 97, "raman_active": false, "kinetic_energy": "K 72%, As 26%"}, {"frequency_cm-1": 128, "symmetry": "Eg", "relative_intensity": null, "raman_active": true, "kinetic_energy": "K 82%, As 18%"}, {"frequency_cm-1": 200, "symmetry": "A1g", "relative_intensity": null, "raman_active": true, "kinetic_energy": "As 98%", "motion": "stretches Cd–As symmetrically"}, {"frequency_cm-1": 261, "symmetry": "A2u (∥ c)", "relative_intensity": 100, "raman_active": false, "kinetic_energy": "Cd 55%, As 45%", "motion": "stretches Cd–As antisymmetrically"}]}, "ground_state": {"method": "r²SCAN+rVV10", "program": "dft", "energy_above_hull_meV_per_atom": 0, "magnetic_order": "none"}, "notes_on_the_results": {"notes": ["The second strongest line, at 124 cm⁻¹, is 97% as strong as the strongest, so a small error could make them change places.", "The Born charges, as means over directions and each element's atoms, are 0.97 for K, 0.33 for Cd and −2.11 for As. A line's dipole needn't follow from the mean Born charges, since their principal values run from 0.70 to 1.32 for K, from −0.54 to 2.07 for Cd and from −3.06 to −1.63 for As.", "The remaining notes are on the crystal's structure and ground state.", "At its size, the gap in r²SCAN+rVV10 is typically 20 to 40% too narrow, by our tests, and can be under half the real one."]}, "run_times": {"this_property": ["r²SCAN+rVV10 finite-difference Γ-point phonons with their ground state (7 atoms, 108 k-points): 28 s on 16 vCPUs (AMD EPYC).", "r²SCAN DFPT permittivity and Born charges with their ground state (7 atoms, 108 k-points, further k-points of its own for the field's response): 26 s on 16 vCPUs (AMD EPYC).", "Together these used 14 vCPU-minutes."]}}